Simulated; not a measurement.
{"material": "MoSSe on ZrSeS", "family": "stacked monolayers of transition-metal dichalcogenides", "design": {"first": "ZrSeS", "second": "MoSSe"}, "what": "The band offsets of one monolayer on another. The barrier for an electron is the second sheet's conduction edge less the first's, and for a hole the first's valence edge less the second's. Where a sheet's two faces are of different elements, the one named last faces the other sheet. A polar sheet's free structure may be given either way up. No sheet's stability was tested. Structures are Cartesian, in Å.", "method": "Each free sheet is relaxed in r²SCAN+rVV10 within its structure type, after a rough relaxation in PBEsol. Its band edges against the vacuum are HSE06's, with r²SCAN's shift by spin–orbit coupling. A slightly strained common cell, relaxed in r²SCAN+rVV10, adds the dipole that joining makes. It stands for a twisted or incommensurate stack, on which the spacing and binding depend. The sheets' mixing of states and screening of each other are left out, as are excitons, and an alloy is one ordered cell. All is in VASP, without spin polarisation.", "check_against_measurements": {"summary": "Five measured barriers for electrons, all between dichalcogenides of Mo, W or Pt, were missed by 0.07 eV on average, and the difference between two that share a sheet by 0.13 eV, against 0.29 for predicting no change. Three are differences of excitons' energies that neglect their binding, so are probably too small (Baranowski 2017, Catanzaro 2023, Zhao 2024), one is converted from a valence offset (Li 2021, with Goryca 2019's gaps), and the only one from tunnelling spectra was missed by 0.26 eV (Zhang 2025). No polar sheet, no sheet of Zr, Hf or Pd, and no gap or binding energy was checked.", "properties": {"barrier for electrons": {"bar": "missed, with only five measured junctions and four independent changes, where it asks for six of each (their error in a change was 0.13 eV, against 0.29 for predicting none)", "least_change_taken_as_resolved": "0.3 eV"}}, "failed": {"barrier for holes": "an error in a change of 1.12 eV, against a bar of 0.35 and 1.07 for predicting no change, mostly through three doubtful measurements among nine"}}, "first": {"name": "ZrSeS", "formula": "ZrSeS", "structure_type": "octahedra, like CdI₂", "edges_against_the_facing_vacuum_eV": {"r2SCAN": {"valence": -6.17, "conduction": -5.092}, "HSE06": {"valence": -6.421, "conduction": -4.932}, "HSE06_with_spin_orbit_shift": {"valence": -6.305, "conduction": -4.929}}, "edges_in_this_cell's_zone": ["Γ", "M"], "gap_eV": 1.376, "least_direct_gap_eV": 1.981, "vacuum_rise_from_far_to_facing_side_eV": -0.084, "before_relaxing": {"symbols": ["S", "Zr", "Se"], "cell": [[3.6751, 0.0, 0.0], [-1.83755, 3.18273, 0.0], [0.0, 0.0, 17.151943]], "positions": [[-0.0, 2.12182, 7.0], [0.0, 0.0, 8.450097], [1.83755, 1.06091, 10.151943]]}, "relaxed": {"symbols": ["S", "Zr", "Se"], "cell": [[3.73564, 0.0, 0.0], [-1.86782, 3.235159, 0.0], [0.0, 0.0, 17.006284]], "positions": [[-0.0, 2.156773, 7.0], [-0.0, 0.0, 8.38677], [1.86782, 1.078386, 10.006284]]}}, "second": {"name": "MoSSe", "formula": "MoSeS", "structure_type": "trigonal prisms, like MoS₂", "edges_against_the_facing_vacuum_eV": {"r2SCAN": {"valence": -5.475, "conduction": -3.816}, "HSE06": {"valence": -5.696, "conduction": -3.662}, "HSE06_with_spin_orbit_shift": {"valence": -5.606, "conduction": -3.668}}, "edges_in_this_cell's_zone": ["K", "K"], "gap_eV": 1.938, "least_direct_gap_eV": 1.938, "vacuum_rise_from_far_to_facing_side_eV": -0.748, "before_relaxing": {"symbols": ["S", "Mo", "Se"], "cell": [[3.1571, 0.0, 0.0], [-1.57855, 2.734129, 0.0], [0.0, 0.0, 17.374148]], "positions": [[-0.0, 1.822753, 7.0], [0.0, 0.0, 8.576602], [-0.0, 1.822753, 10.374148]]}, "relaxed": {"symbols": ["S", "Mo", "Se"], "cell": [[3.239897, 0.0, 0.0], [-1.619949, 2.805833, 0.0], [0.0, 0.0, 17.215508]], "positions": [[-0.0, 1.870555, 7.0], [-0.0, 0.0, 8.522285], [-0.0, 1.870555, 10.215508]]}}, "alignment": "type II, with electrons in ZrSeS and holes in MoSSe, 0.75 eV apart", "barriers_from_first_into_second_eV": {"electron": 1.184, "hole": -0.623}, "stack": {"principal_strains": [[0.0007, 0.0007], [-0.0007, -0.0007]], "spacing_A": 3.404, "rigid_binding_meV_per_A2": 15.56, "rise_of_second_sheet_by_the_dipole_eV": -0.077, "before_relaxing": {"symbols": ["S", "Zr", "Se", "S", "Zr", "Se", "S", "Zr", "Se", "S", "Mo", "Se", "S", "Mo", "Se", "S", "Mo", "Se", "S", "Mo", "Se"], "cell": [[6.475058, 0.0, 0.0], [-3.237529, 5.607564, 0.0], [0.0, 0.0, 23.560792]], "positions": [[2.158353, 3.738376, 10.006284], [0.0, 3.738376, 8.619514], [1.079176, 1.869188, 7.0], [2.158353, 0.0, 10.006284], [0.0, 0.0, 8.619514], [-2.158353, 3.738376, 7.0], [-1.079176, 1.869188, 10.006284], [3.237529, 1.869188, 8.619514], [4.316705, 0.0, 7.0], [0.31, 2.039188, 16.560792], [-1.308764, 2.973782, 15.038507], [0.31, 2.039188, 13.345284], [3.547529, 2.039188, 16.560792], [1.928765, 2.973782, 15.038507], [3.547529, 2.039188, 13.345284], [-1.308765, 4.84297, 16.560792], [0.31, 0.17, 15.038507], [-1.308765, 4.84297, 13.345284], [1.928764, 4.84297, 16.560792], [3.547529, 0.17, 15.038507], [1.928764, 4.84297, 13.345284]]}, "relaxed": {"symbols": ["S", "Zr", "Se", "S", "Zr", "Se", "S", "Zr", "Se", "S", "Mo", "Se", "S", "Mo", "Se", "S", "Mo", "Se", "S", "Mo", "Se"], "cell": [[6.475058, 0.0, 0.0], [-3.237529, 5.607564, 0.0], [0.0, 0.0, 23.626689]], "positions": [[2.158247, 3.737429, 10.006727], [9.4e-05, 3.738306, 8.618919], [1.079014, 1.869247, 7.0], [2.158453, 0.000995, 10.005461], [0.000171, 9.8e-05, 8.619092], [4.316652, 3.738268, 7.000131], [-1.079334, 1.869043, 10.007333], [3.237119, 1.869038, 8.619168], [4.316739, -7.7e-05, 7.000096], [0.309998, 2.039206, 16.626661], [-1.308831, 2.973524, 15.104063], [0.311571, 2.039634, 13.409182], [3.547478, 2.039198, 16.626662], [1.928828, 2.973956, 15.10394], [3.547317, 2.03939, 13.40859], [-1.308842, 4.842953, 16.626689], [0.310026, 0.169849, 15.104039], [-1.308865, 4.841544, 13.411926], [1.928688, 4.843135, 16.626674], [3.547166, 0.169905, 15.104127], [1.928543, 4.844249, 13.410338]]}}, "run_times": ["r²SCAN+rVV10 relaxation of a free sheet in VASP, on 9×9 k-points (3 atoms): 398 s on 16 vCPUs (AMD EPYC).", "r²SCAN and HSE06 bands of a free sheet in VASP, on 12×12 k-points (3 atoms): 125 s on 16 vCPUs (Intel Xeon).", "r²SCAN bands of a free sheet with spin–orbit coupling in VASP, on 24×24 k-points (3 atoms): 272 s on 16 vCPUs (AMD EPYC).", "r²SCAN+rVV10 relaxation of a free sheet in VASP, on 10×10 k-points (3 atoms): 259 s on 16 vCPUs (AMD EPYC).", "r²SCAN and HSE06 bands of a free sheet in VASP, on 18×18 k-points (3 atoms): 279 s on 16 vCPUs (Intel Xeon).", "r²SCAN bands of a free sheet with spin–orbit coupling in VASP, on 36×36 k-points (3 atoms): 435 s on 16 vCPUs (Intel Xeon).", "r²SCAN+rVV10 search for the stack's spacing in VASP, on 4×4 k-points (21 atoms): 447 s on 16 vCPUs (AMD EPYC).", "r²SCAN+rVV10 relaxation of the stack in VASP, on 4×4 k-points (21 atoms): 309 s on 16 vCPUs (AMD EPYC).", "r²SCAN+rVV10 energy and dipole of the stack in VASP, on 4×4 k-points (21 atoms): 393 s on 16 vCPUs (AMD EPYC).", "r²SCAN+rVV10 energy and dipole of the stack's lower sheet in VASP, on 4×4 k-points (9 atoms): 203 s on 16 vCPUs (AMD EPYC).", "r²SCAN+rVV10 energy and dipole of the stack's upper sheet in VASP, on 4×4 k-points (12 atoms): 150 s on 16 vCPUs (AMD EPYC)."]}